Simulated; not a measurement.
{"material": "amorphous SiO₂/largely crystalline HfO₂ with an oxide layer of Nd, at 3.6×10¹⁴ cations/cm²", "family": "thinner and thicker dipole layers between amorphous silica and largely crystalline hafnia", "design": {"dopant": "Nd", "codopant": null, "share": 50, "cations": 4}, "added_cations_1e14_per_cm2": {"Nd": 3.63}, "method": "Learned potentials made this structure. NEP89 quenched the two films, and PET-MAD relaxed them, and then, with every mass set to 25 u, melted the middle of the stack at 5000 K, held it at 3200 K for 4.5 ps, cooled it to 1400 K in 9 ps and then to 100 K, and relaxed it. r²SCAN in our DFT code at 500 eV (PAW, Γ point, dipole correction) then relaxed it for up to 12 steps, towards 0.12 eV/Å. Atoms tagged 0 stayed where the potentials put them, and those tagged 2 moved as one body. The undoped stacks' and crystalline oxides' values were calculated beforehand in our DFT code, with the same PAW files. A threshold shift is the vacuum step of a blank, which is the same stack with a layer of HfO₂, less this stack's. The learned potential is poor for open 4f shells, so it melted La in place of Nd, and only the DFT relaxation tells the two apart. There Nd is trivalent, with its 4f electrons held in the core, so their levels are left out of the gap. The blank's layer has as many cations as this one. What HSE06 adds to the blank is taken from a blank with eight. No cell was tested for whether bonds still join the silica to the hafnia.", "check_against_measurements": "At this dose the method failed its check. With La, Al and Y, mean shifts from the blank were 0.165 V off, where predicting no shift gives 0.166, though the three came out in the measured order. From the stack with no layer, which wasn't the check's zero, they were 0.05 V off. The measured values were interpolated or scaled from other doses, and the other elements and quantities are unchecked at this one. No measured shift was compared for Nd.", "limits": "There is no silicon channel, gate metal or fixed charge, and the layer was put at the interface by hand. The potentials have no explicit long-range electrostatics. PET-MAD's energies favour large dipoles more than r²SCAN's do, so it probably exaggerates differences between layers. The slab's free faces can set its gap. The melt's height is fixed by an assumed volume for each oxide, which the added thickness mostly repeats.", "note": "This is one small glass. Its step scatters from glass to glass by 0.6 to 1.2 V, depending on the layer, so only the mean of many is a prediction. A state's shares are as our DFT code divides it among the atoms, and another division would give other shares.", "caution": "Some of these results are doubtful; see the notes after them.", "zero_of_the_shifts": "The blank only adds HfO₂ to HfO₂, which should shift nothing, yet its vacuum step lies 0.21 ± 0.05 V from that of the stack with no layer, for an unknown cause. So the zero of these shifts is unsure by about that much, and those from the blank were mostly more negative than the measured ones.", "threshold_shift_of_all_cells_V": {"mean": -0.3, "standard_error": 0.073, "cells": 127, "mean_from_the_stack_with_no_layer": -0.086}, "r2SCAN": {"vacuum_step_hafnia_less_silica_eV": -1.476, "slab_gap_eV": 4.056, "highest_filled_state_shares": {"O": 0.94, "Si": 0.03, "Hf": 0.01, "Nd": 0.02}, "lowest_empty_state_shares": {"O": 0.39, "Si": 0.0, "Hf": 0.61, "Nd": 0.0}, "threshold_shift_V": -0.12, "largest_force_left_eV_per_angstrom": 0.079, "dopants": {"Nd": {"effective_coordination_number": 4.98, "oxygen_bond_angstrom": 2.354, "share_of_its_oxygens_on_Si": 0.5, "share_of_its_oxygens_on_Hf": 0.61}}, "Si_O_Si_bridges": 42, "oxygens_on_one_Si": 11, "O_O_bonds": 0}, "structure_from_the_learned_potentials": {"cell_angstrom": [10.5, 10.5, 28.0], "elements": "O O Si O O O O O O Si Si O Si Si Si O O O Si O O O Si O O O Si Si O O Si O O O Si O Si O O Si O O O O O Si O Si O Si Si O O Si Si Si O O O O O Si O O O O Si Si O O O O Hf O O Hf Hf O O Hf O O O Hf O O O O O O O O O Hf O O O Hf Hf O O Hf O Hf O O Hf O Hf O Hf O O O Hf O Hf Hf O O O O O Hf Hf O Hf Hf Hf Hf O O O O O O Hf O O O O Hf O O O Nd Nd O O O Nd Nd O O", "tags": "0111101110000010111110111110000101101110001000100110001101101110110101012112212111112221121122221122211112222121211112222211211211111122112222221111111111", "positions_angstrom": [[4.499, 5.243, 8.049], [1.847, 2.604, 9.835], [5.202, 5.263, 12.339], [8.649, 4.765, 14.469], [10.128, 9.098, 11.368], [5.368, 9.921, 7.879], [5.085, 6.79, 12.962], [9.5, 0.488, 9.676], [2.049, 8.203, 11.075], [0.792, 3.009, 8.7], [7.914, 2.068, 6.425], [8.447, 5.785, 8.558], [2.76, 0.124, 5.685], [0.438, 2.083, 5.915], [9.091, 6.811, 9.618], [2.792, 8.955, 5.271], [0.801, 6.185, 12.147], [8.793, 8.385, 9.194], [1.365, 6.566, 10.725], [8.54, 6.549, 11.088], [0.361, 10.064, 17.276], [0.823, 3.657, 5.53], [3.746, 8.611, 10.74], [5.922, 0.99, 9.907], [7.635, 9.879, 11.086], [7.884, 2.035, 11.124], [1.503, 1.946, 11.282], [3.788, 9.513, 8.072], [1.086, 4.467, 7.981], [6.609, 2.054, 5.42], [2.963, 7.455, 6.102], [4.507, 7.406, 9.968], [4.731, 3.863, 5.795], [6.702, 4.807, 12.776], [4.173, 5.837, 9.581], [4.02, 1.155, 5.266], [3.177, 3.178, 13.662], [4.228, 9.194, 12.1], [6.435, 6.074, 15.065], [8.201, 5.135, 7.101], [9.337, 1.757, 5.672], [6.716, 5.608, 6.532], [10.421, 2.001, 11.638], [8.079, 3.522, 7.129], [2.84, 0.066, 7.304], [6.01, 0.874, 8.295], [5.033, 5.068, 10.729], [5.057, 2.26, 5.952], [9.622, 5.495, 6.331], [9.328, 1.937, 10.442], [6.804, 0.793, 11.276], [3.342, 8.028, 7.579], [1.396, 0.926, 5.225], [5.08, 5.308, 6.52], [1.13, 9.536, 11.776], [7.029, 4.686, 14.381], [7.493, 1.018, 7.616], [1.817, 0.35, 11.152], [4.12, 4.371, 13.109], [1.676, 6.366, 6.119], [2.597, 5.768, 10.032], [6.039, 7.391, 14.176], [9.804, 3.076, 9.396], [4.261, 6.503, 5.722], [3.503, 9.722, 9.621], [0.235, 6.729, 9.587], [0.707, 5.04, 6.468], [8.98, 9.571, 10.262], [0.707, 1.94, 7.497], [2.252, 2.767, 12.389], [5.08, 1.998, 7.565], [6.204, 0.721, 12.747], [9.168, 4.557, 21.236], [5.362, 8.493, 15.222], [4.061, 4.584, 17.032], [3.917, 1.97, 22.342], [7.417, 1.971, 22.344], [5.758, 1.982, 18.717], [5.666, 5.919, 22.717], [2.22, 8.923, 17.436], [3.901, 1.822, 14.089], [5.967, 7.009, 18.329], [8.857, 6.806, 17.818], [9.317, 8.677, 17.425], [0.413, 8.694, 20.96], [9.169, 3.115, 22.766], [3.916, 8.693, 20.957], [6.343, 3.39, 15.006], [9.531, 9.032, 15.396], [3.921, 5.971, 20.758], [0.533, 4.49, 17.046], [9.37, 1.182, 14.631], [7.411, 8.692, 20.959], [9.161, 9.806, 21.244], [7.415, 5.973, 20.758], [9.162, 0.671, 22.716], [0.874, 1.793, 16.434], [0.303, 5.756, 18.545], [5.664, 9.809, 21.247], [7.421, 3.443, 20.95], [2.166, 3.112, 22.76], [0.403, 0.018, 15.203], [4.019, 10.055, 17.174], [5.711, 3.132, 16.931], [9.211, 4.703, 19.204], [0.417, 5.974, 20.757], [5.669, 4.559, 21.235], [5.665, 0.674, 22.723], [0.413, 7.216, 22.347], [9.068, 9.864, 19.095], [3.915, 7.217, 22.346], [5.688, 9.932, 19.068], [9.161, 8.361, 22.771], [5.644, 4.634, 19.161], [0.486, 1.088, 18.622], [2.203, 5.082, 19.039], [7.441, 5.608, 18.636], [0.415, 1.97, 22.34], [2.164, 5.917, 22.713], [3.919, 3.441, 20.948], [2.165, 0.67, 22.713], [0.413, 0.722, 20.757], [1.181, 9.774, 13.35], [7.421, 0.728, 18.496], [7.411, 7.217, 22.348], [2.164, 2.206, 18.707], [2.283, 3.375, 16.829], [2.164, 9.804, 21.241], [5.493, 8.682, 17.392], [4.089, 5.815, 18.591], [3.628, 7.524, 17.632], [7.396, 9.45, 17.099], [2.128, 9.4, 15.549], [2.203, 10.116, 19.096], [3.922, 0.722, 20.759], [2.164, 8.36, 22.769], [3.949, 1.007, 18.614], [9.177, 1.872, 18.349], [7.412, 0.723, 20.76], [0.417, 3.442, 20.946], [5.662, 8.364, 22.775], [2.168, 4.556, 21.235], [9.165, 5.919, 22.715], [5.667, 3.117, 22.761], [2.277, 3.714, 14.883], [7.478, 10.465, 14.609], [9.265, 6.706, 13.126], [7.096, 1.494, 16.608], [7.391, 4.266, 17.224], [0.73, 7.601, 17.858], [3.826, 10.173, 14.071], [9.213, 3.083, 16.144], [3.934, 2.083, 16.862], [7.368, 8.136, 13.65]]}, "structure_after_r2SCAN": {"cell_angstrom": [10.5, 10.5, 28.0], "elements": "O O Si O O O O O O Si Si O Si Si Si O O O Si O O O Si O O O Si Si O O Si O O O Si O Si O O Si O O O O O Si O Si O Si Si O O Si Si Si O O O O O Si O O O O Si Si O O O O Hf O O Hf Hf O O Hf O O O Hf O O O O O O O O O Hf O O O Hf Hf O O Hf O Hf O O Hf O Hf O Hf O O O Hf O Hf Hf O O O O O Hf Hf O Hf Hf Hf Hf O O O O O O Hf O O O O Hf O O O Nd Nd O O O Nd Nd O O", "tags": "0111101110000010111110111110000101101110001000100110001101101110110101012112212111112221121122221122211112222121211112222211211211111122112222221111111111", "positions_angstrom": [[4.499, 5.243, 8.049], [1.886, 2.6, 9.793], [5.463, 4.817, 12.219], [8.981, 4.076, 14.268], [10.283, 9.024, 11.414], [5.368, 9.921, 7.879], [5.404, 6.339, 12.839], [9.614, 0.39, 9.678], [2.193, 8.056, 10.964], [0.792, 3.009, 8.7], [7.914, 2.068, 6.425], [8.447, 5.785, 8.558], [2.76, 0.124, 5.685], [0.438, 2.083, 5.915], [9.23, 6.664, 9.664], [2.792, 8.955, 5.271], [1.046, 6.044, 12.18], [9.018, 8.243, 9.233], [1.517, 6.419, 10.726], [8.76, 6.307, 11.132], [0.797, 9.289, 17.048], [0.823, 3.657, 5.53], [3.911, 8.425, 10.684], [5.998, 0.899, 9.933], [7.744, 9.694, 10.996], [7.978, 1.841, 11.174], [1.589, 1.827, 11.192], [3.788, 9.513, 8.072], [1.086, 4.467, 7.981], [6.609, 2.054, 5.42], [2.963, 7.455, 6.102], [4.659, 7.227, 9.921], [4.731, 3.863, 5.795], [6.955, 4.279, 12.598], [4.293, 5.671, 9.604], [4.02, 1.155, 5.266], [3.421, 2.769, 13.562], [4.449, 8.877, 12.064], [6.908, 5.564, 14.851], [8.201, 5.135, 7.101], [9.337, 1.757, 5.672], [6.716, 5.608, 6.532], [10.528, 1.939, 11.625], [8.079, 3.522, 7.129], [2.84, 0.066, 7.304], [6.01, 0.874, 8.295], [5.201, 4.788, 10.617], [5.057, 2.26, 5.952], [9.622, 5.495, 6.331], [9.407, 1.827, 10.457], [6.912, 0.585, 11.281], [3.342, 8.028, 7.579], [1.396, 0.926, 5.225], [5.08, 5.308, 6.52], [1.334, 9.413, 11.641], [7.356, 4.089, 14.179], [7.493, 1.018, 7.616], [1.822, 0.243, 10.905], [4.401, 3.939, 13.022], [1.676, 6.366, 6.119], [2.744, 5.588, 10.095], [6.42, 6.88, 13.988], [9.814, 3.01, 9.42], [4.261, 6.503, 5.722], [3.639, 9.608, 9.65], [0.374, 6.538, 9.604], [0.707, 5.04, 6.468], [9.15, 9.452, 10.268], [0.707, 1.94, 7.497], [2.421, 2.517, 12.318], [5.08, 1.998, 7.565], [6.444, 0.341, 12.799], [9.627, 3.689, 20.98], [5.755, 7.969, 15.027], [4.526, 3.862, 16.797], [4.376, 1.102, 22.085], [7.876, 1.103, 22.087], [6.203, 1.152, 18.5], [6.125, 5.052, 22.46], [2.653, 8.141, 17.148], [4.069, 1.371, 13.919], [6.419, 6.213, 18.066], [9.313, 6.029, 17.588], [9.763, 7.899, 17.135], [0.872, 7.826, 20.704], [9.628, 2.247, 22.509], [4.375, 7.825, 20.701], [6.615, 2.843, 14.835], [9.986, 8.277, 15.107], [4.38, 5.103, 20.502], [0.854, 3.7, 16.851], [9.764, 0.506, 14.469], [7.87, 7.824, 20.702], [9.62, 8.938, 20.987], [7.874, 5.105, 20.502], [9.621, -0.197, 22.46], [1.318, 1.066, 16.255], [0.72, 4.99, 18.304], [6.123, 8.942, 20.99], [7.88, 2.575, 20.694], [2.625, 2.245, 22.503], [0.816, -0.632, 15.017], [4.445, 9.317, 16.915], [6.132, 2.403, 16.752], [9.652, 3.91, 18.97], [0.876, 5.106, 20.5], [6.128, 3.691, 20.978], [6.124, -0.194, 22.466], [0.872, 6.348, 22.09], [9.518, 9.038, 18.842], [4.374, 6.349, 22.09], [6.134, 9.099, 18.828], [9.62, 7.493, 22.514], [6.101, 3.81, 18.886], [0.91, 0.295, 18.393], [2.656, 4.236, 18.7], [7.9, 4.82, 18.388], [0.874, 1.102, 22.084], [2.623, 5.05, 22.456], [4.378, 2.574, 20.692], [2.624, -0.197, 22.457], [0.872, -0.146, 20.501], [1.68, 9.62, 13.178], [7.86, -0.065, 18.227], [7.87, 6.349, 22.091], [2.583, 1.405, 18.552], [2.705, 2.712, 16.732], [2.623, 8.937, 20.985], [5.929, 7.922, 17.166], [4.567, 5.062, 18.344], [4.088, 6.779, 17.414], [7.846, 8.704, 16.835], [2.518, 8.653, 15.279], [2.648, 9.29, 18.846], [4.382, -0.146, 20.503], [2.624, 7.492, 22.513], [4.364, 0.222, 18.388], [9.592, 1.068, 18.078], [7.871, -0.145, 20.504], [0.876, 2.575, 20.69], [6.121, 7.496, 22.519], [2.628, 3.689, 20.978], [9.624, 5.052, 22.458], [6.126, 2.249, 22.505], [2.595, 3.283, 14.847], [7.874, 9.829, 14.394], [9.55, 6.164, 13.17], [7.472, 0.754, 16.331], [7.875, 3.471, 16.995], [1.173, 6.806, 17.546], [4.209, 9.733, 14.068], [9.64, 2.364, 15.896], [4.331, 1.367, 16.693], [7.73, 7.653, 13.464]]}, "notes_on_the_results": {"known_limit": "Where our DFT code holds a lanthanide's 4f shell in the core, it uses pslibrary's PAW files with an added f projector. That projector was set by agreement with VASP, so a repeat in VASP isn't wholly independent. "}, "run_times": ["melt and quench of 2 cells with the learned potential PET-MAD, 64 runs (154 atoms): 2,499 to 5,071 s each on 4 vCPUs (AMD EPYC, Intel Xeon).", "r²SCAN relaxation in our DFT code, 127 runs (154 atoms): 107 to 627 s each on 16 vCPUs (AMD EPYC, Intel Xeon).", "HSE06 single point in our DFT code, 4 runs (154 atoms): 523 to 857 s each on 16 vCPUs (AMD EPYC, Intel Xeon)."]}